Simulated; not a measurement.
{"defect": "interstitial O", "stack": "amorphous Al₂O₃ between Ru(0001) electrodes", "series": ["Interstitial O, in a stack of amorphous Al₂O₃ between Ru(0001) electrodes, by its depth"], "model": "The clean cell has 215 atoms and an area of 95 Å², with sides of 9.8 and 9.8 Å. It repeats the electrode and the oxide with no vacuum, so it's a shorted capacitor with two interfaces, whose outer planes of metal are 18.9 Å apart. The electrode is 5 atomic planes of hcp Ru(0001). It has r²SCAN's lattice. The oxide has its exact formula, with no further oxygen for the electrode. So thin a glass lies partly in layers along the electrodes. The learned potential PET-MAD melted the oxide and cooled it over 19 ps to its bulk's density, with springs that kept the electrode whole and the layers from mixing. r²SCAN took the lowest of 3 such stacks, tried 14 local disturbances on it (none of the last round lowered it by over 0.06 eV), and relaxed its atoms and period. It is one model, and a real interface has many structures. A barrier comes from a straight line through the oxide's inner potentials, extended towards the metal, though in a glass they can bend. ", "method": "Plane-wave PAW DFT, with waves that fade out about a cutoff of 510 eV and end at 561, a shifted 2×2×1 k-mesh and 0.2 eV of Gaussian smearing, extrapolated to none. The meta-GGA r²SCAN and the screened hybrid HSE06 each relaxed all the atoms, and the meta-GGA LAK is a single point on r²SCAN's structures. Each functional's last run had a search for lower electronic states, and a free spin unless a note says otherwise. A hybrid gives the oxide the widest gap of these, and is the least suited to the metal. The learned potential PET-MAD relaxed 56 starts at this site. r²SCAN relaxed 3 of the resulting forms, and then the lowest with its ions moved as for a higher and a lower charge. HSE06 began from r²SCAN's lowest, from any near rival of another charge, and with those moves if a level lay near the Fermi level. Before r²SCAN's lowest form was chosen, another learned potential relaxed 64 distortions of the best so far, which gave no new form to try. The lattice is the clean stack's. Every formation energy includes r²SCAN's step to a 4×4×1 mesh, which is +0.03 eV. The oxide's band edges are its bulk's in the same functional, lined up by the potential at its inner atoms. A glass's lie in the tails of its bands. The cell is neutral, so any charge on the defect comes from the electrodes, whose Fermi level sets it. Every value is for this cell's 10.5 × 10¹³ defects per cm², with no correction to a lone defect. Inside the oxide that density favours smaller charges, lowers a positive defect's levels and raises a negative one's. No value has vibrations or temperature.", "known_errors": "Against 10 measured barriers for electrons, in stacks with stoichiometric interfaces, HSE06 was 1.34 eV off on average (42% of their size), mostly too low. That failed our check, as it did no better between like cases than predicting no change. Against 8 measured barriers for electrons, in stacks with oxidised interfaces, HSE06 was 0.80 eV off on average (25% of their size), mostly too low. That failed our check, as it did no better between like cases than predicting no change. A defect's shift of the barrier had the measured sign in 9 of 9 cases in HSE06, as a median over sites, though 7 of those medians were under 0.1 eV. No formation energy or size of a shift was checked. Where this model's barriers differ from a real gate's, a defect inside the oxide can take another charge there, and its energy differs by about its charge times that. In r²SCAN, doubling the cell's area (at one k-point) lowered the formation energies of charged defects inside the oxide by 0.07 to 0.21 eV in HfO₂ (four cases, averaging 3.5% of their mean size) and by 0.4 to 0.5 eV in SiO₂ (three, 23%). It moved two in amorphous Al₂O₃ by −0.1 and +0.7 eV, the second of which had rebuilt the small cell's glass, and two at an interface by up to 0.06 eV. A harder search, from other random starts, agreed within 0.02 eV in 22 of 23 sampled cases, and lowered one O vacancy in a glass by 1.4 eV (23%). Both used only PET-MAD. Further starts from another learned potential lowered 5 of 50 cases by over 0.1 eV, by a median of 0.4 eV (19%) and up to 4.8, and the method says whether this case had those. No search annealed, so a lower form can still be missed, above all in a glass.", "notes": ["In HSE06 and r²SCAN the bonding also changed over 5 Å from the defect (O125–Al155 and O110–Al194), which is particular to this model, and the bands' shifts include that dipole.", "With a free spin HSE06 makes a false magnet of this electrode (0.30 μB on its average atom), so its values here have no spin.", "Only places within 3 to 4 Å of one void were tried, and in a glass a search from 1 Å away has ended half an eV apart."], "conventions": "A formation energy exchanges atoms with O₂ molecules. Edges and peaks count from the Fermi level, and the near atoms' places from the defect, with z rising through the oxide from interface 1 to 2. The barrier runs from the Fermi level to the oxide's conduction edge, and HSE06's is for its own relaxed stack. The bands' shift fades towards a far electrode because the two are shorted. The barrier's shift follows that of the bands back to the nearer interface, and a positive one raises the electrode's effective work function. A peak is one in the density of Kohn–Sham states on the oxide's atoms near the defect, between −5 and +2.8 eV, and isn't a charge transition level. An orbital of both spins that lay wholly on those atoms would count as two states.", "formation_energy_eV": {"HSE06": -3.08, "LAK": -2.99, "r²SCAN": -3.12}, "shift_of_that_barrier_eV": {"HSE06": -0.11, "LAK": -0.31, "r²SCAN": -0.3}, "agreement_of_the_functionals": {"formation_energy": "the same sign in all, with a spread of 0.13 eV, or 4% of its mean size", "shift_of_the_barrier": "the same sign in all, with a spread of 0.20 eV, or 83% of its mean size"}, "relaxed_structure": {"HSE06": {"bonds_angstrom": {"O216": {"Al79": 1.76, "Al88": 1.83, "Al150": 1.85}}, "new_bonds_between_host_atoms_angstrom": {"Ru63–O201": 2.31, "Ru70–O139": 2.11, "Ru73–O139": 2.17, "Ru74–O139": 2.11, "O125–Al155": 2.16, "O139–Al153": 1.72}, "broken_bonds_angstrom": {"Ru73–Al153": 3.3, "Ru74–Al153": 3.3, "Al79–O139": 3.3, "Al88–O139": 5.86, "O110–Al194": 2.88, "O139–Al150": 4.78}, "largest_move_of_a_host_atom_angstrom": {"within 5 Å": 4.25, "beyond": 0.58}, "near_atoms_angstrom": {"O216": [0.0, 0.0, 0.0], "Al79": [-1.7, 0.21, 0.37], "Al88": [1.23, -0.48, 1.28], "Al150": [0.8, -1.02, -1.31], "O181": [2.13, -1.42, -0.08], "O197": [-0.26, -2.54, -0.91], "O99": [0.5, 0.17, 2.8], "O208": [-2.07, -0.61, 1.9], "O117": [0.58, -2.14, 1.85], "O128": [-2.67, -0.78, -0.82], "O93": [2.44, 0.86, 1.52], "O166": [-2.46, 1.77, 0.57], "Al207": [0.54, -3.24, 0.49], "Al137": [-2.49, -0.89], "Al82": [-1.21, 0.17, 3.25], "Ru67": [0.57, -0.32, -3.66], "Al196": [1.81, 1.3, 3.25]}}, "r²SCAN": {"bonds_angstrom": {"O216": {"Al79": 1.75, "Al88": 1.84, "Al150": 1.85}}, "new_bonds_between_host_atoms_angstrom": {"Ru70–O139": 2.08, "Ru73–O139": 2.21, "Ru74–O139": 2.13, "O110–Al126": 2.0, "O139–Al153": 1.71}, "broken_bonds_angstrom": {"Ru73–Al153": 3.31, "Ru74–Al153": 3.26, "Al79–O139": 3.34, "Al88–O139": 5.91, "O110–Al194": 2.81, "O139–Al150": 4.83}, "largest_move_of_a_host_atom_angstrom": {"within 5 Å": 4.23, "beyond": 0.54}}}, "other_minima_without_the_electronic_search": {"r²SCAN": [{"eV_higher": 0.71, "bonded_to": "three Al"}, {"eV_higher": 4.37, "bonded_to": "one Al and one O"}]}, "electrons": {"HSE06": {"those_edges_as_the_layer_of_defects_shifts_them_eV": {"valence": -3.14, "conduction": 2.3}, "peaks_that_it_adds_in_that_gap": "none found", "bader_electrons_gained_by_the_electrode": -1.02, "bader_charges": {"O216": -1.73, "Al79": 2.57, "Al88": 2.58}, "their_changes_from_the_clean_stack": {"Al79": 0.0, "Al88": 0.0, "Al150": 0.02}, "shift_of_the_oxide's_bands_eV_by_distance_from_that_interface": {"5 Å": 0.0, "8 Å": -0.07, "10 Å": -0.21, "13 Å": -0.21, "15 Å": -0.13}}, "LAK": {"those_edges_as_the_layer_of_defects_shifts_them_eV": {"valence": -2.49, "conduction": 1.99}, "peaks_that_it_adds_in_that_gap": "none found", "bader_electrons_gained_by_the_electrode": -1.06, "bader_charges": {"O216": -1.74, "Al79": 2.59, "Al88": 2.6}, "their_changes_from_the_clean_stack": {"Al79": 0.0, "Al88": 0.0, "Al150": 0.02}, "spin_on_the_near_atoms_muB": 0.01, "shift_of_the_oxide's_bands_eV_by_distance_from_that_interface": {"5 Å": -0.01, "8 Å": -0.21, "10 Å": -0.25, "13 Å": -0.23, "15 Å": -0.13}}, "r²SCAN": {"those_edges_as_the_layer_of_defects_shifts_them_eV": {"valence": -2.38, "conduction": 2.0}, "peaks_that_it_adds_in_that_gap": "none found", "bader_electrons_gained_by_the_electrode": -1.03, "bader_charges": {"O216": -1.74, "Al79": 2.58, "Al88": 2.59, "Al150": 2.31}, "their_changes_from_the_clean_stack": {"Al79": 0.0, "Al88": 0.0, "Al150": 0.02}, "spin_on_the_near_atoms_muB": 0.0, "shift_of_the_oxide's_bands_eV_by_distance_from_that_interface": {"5 Å": -0.01, "8 Å": -0.2, "10 Å": -0.25, "13 Å": -0.22, "15 Å": -0.13}}}, "run_times": ["search of the defect's forms with the learned potential PET-MAD (216 atoms): 637 s on 16 vCPUs (AMD EPYC).", "relaxation with r²SCAN, 7 runs (215 to 216 atoms): 51 to 887 s each on 16 vCPUs (AMD EPYC, AMD EPYC 9755, Intel Xeon, Intel Xeon 6975P-C).", "single point with r²SCAN, 4 runs (215 to 216 atoms): 232 to 740 s each on 16 vCPUs (AMD EPYC, Intel Xeon).", "relaxations with a learned potential, and not DFT (216 atoms): 14 s on one shared H100.", "single point with HSE06, 2 runs (215 atoms): 47 to 897 s each on one H200.", "single point with HSE06 (215 atoms): 46 s on one H100.", "relaxation with HSE06, 2 runs (215 atoms): 22 to 26 s each on one H100.", "relaxation with HSE06 (216 atoms): 1,488 s on 32 vCPUs (Intel Xeon).", "single point with HSE06 (216 atoms): 1,094 s on 32 vCPUs (AMD EPYC).", "single point with LAK, 2 runs (215 to 216 atoms): 1,353 to 1,810 s each on 16 vCPUs (AMD EPYC)."]}